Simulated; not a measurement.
{"film": "amorphous In–Ga–Zn oxide (In:Ga:Zn = 1:1:2)", "defect": "one H in an oxygen vacancy", "method": "Plane-wave PAW DFT in VASP 6.6.1, with the potentials In_d, Ga_d_GW, Zn, O and H, at 450 eV, in a periodic amorphous cell of about 72 metal atoms, made self-consistent at the one k-point (¼, ¼, ¼). Each run begins with a rough one in PBEsol, which in a charged cell gives a BRMIX warning, as it starts from neutral atoms. Every run is a single point at a structure that r²SCAN relaxed in our DFT code, in a cell that a learned potential had quenched. A defect's structure is a minimum from a search about one site. It needn't be the lowest there, nor its charge the stable one. The cell has one defect for about 100 O, and a uniform background cancels any charge. Its O are matched to the perfect film's by the least movement, which also names any vacant site, and a distance from the defect is from the nearest of that site and its H. r²SCAN and LAK are meta-GGAs, and HSE06 is a screened hybrid. A quadrupole coupling, as NMR sees it, is C_Q = eQV_zz/h, where V_zz is the largest principal value in size of the electric field gradient at the nucleus, with the atoms at rest and no spin. η is that tensor's asymmetry, from 0 to 1, and near 1 the sign of C_Q means little. Q is 2.85783 for ²H, −25.58 for ¹⁷O, 772 for ¹¹⁵In, 107 for ⁷¹Ga and 122 for ⁶⁷Zn, in mb (Pyykkö, Mol. Phys. 116, 1328, 2018), the last good to 8%. The cores are frozen, so their polarisation is left out. The atoms described are any H, any hydroxyl's O, the nearest metal to any H on metal and, where electrons are trapped, the nearby metal or pair of metals whose spheres gain most s electrons in r²SCAN. Beside an H, those must also match the metals that hold the electrons in our DFT code. If that leaves no O or no metal, the most changed one is added, which is that within 4 Å whose 1s level the defect moves most, up or down. In, Ga and Zn count as bonded to O within 2.65, 2.35 and 2.5 Å, and to H within 2.45, 2.2 and 2.25, and H to O within 1.3.", "film's_making": "The film is modelled by 8 cubic, periodic and stoichiometric cells of 162 atoms, with no surface and no hydrogen of their own. A learned potential cooled each from a melt, at 30 K/ps from 1,900 to 700 K, at no pressure. Most compositions were cooled more slowly, but those like this one then tend to crystallise. r²SCAN relaxed the cells to zero pressure, though a cube keeps a shear stress of about 1 GPa, and aged them: it put a vacancy (neutral, and +2) or a proton at each O, or a hydride beside each metal atom, relaxed, undid that and relaxed again, and kept any form that was over 0.04 eV lower with no O–O or metal–metal bond. A wider search can still find lower ones. A sputtered or ALD film isn't made so, and its structure may differ.", "known_errors": "Against PySCF's r²SCAN with all electrons in 11 small molecules, the gradients at In, Ga and Zn were on average 10 to 12% too small with the usual potentials, and 2 to 4% with semicore ones, which free the next s and p shells. With either they were about 4% too small at O, and 3% too large at H. In four cells of amorphous InGaZnO₄, semicore potentials raised In's by 10%, Ga's by 9% and Zn's by 4%. No value here is corrected for that. In five defects' cells with the usual potentials, a cutoff of 600 eV or four k-points moved an element's in r²SCAN by under 1% on average. No larger cell was tried, and no second code has repeated a film.", "lab_check": "Against seven measured couplings of Zn, Ga and O in crystalline oxides and hydroxides, r²SCAN's median miss was 20%, which misses our bar of 15%, LAK's 20% and HSE06's 18%. r²SCAN's were 20 to 26% too small at three Ga, 43% at the one Zn, and up to 17% too large at three O. With semicore potentials, which we tried afterwards, its median miss was 18%. We found none at In or H, or in a film.", "series": "Quadrupole couplings: single H atoms in oxygen vacancies in amorphous In–Ga–Zn oxide (In:Ga:Zn = 1:1:2)", "cell": {"name": "cell 7, site 125", "atoms_with_no_defect": "In18 Ga18 Zn36 O90", "side_Å": 12.91, "film's_density_g/cm³": 5.67}, "charge": "−1", "hydrogen_is": "H on metal", "metals_about_the_vacant_site_in_the_perfect_film": "InZn2", "atoms_within_4_Å_of_the_defect_or_described_below,_by_their_numbers_in_this_cell,_xyz_in_Å": "the vacant site: -3.80 0.10 2.91; H 161: 0.00 0.00 0.00; In 2: -3.30 0.47 1.68; Zn 39: 0.46 -0.02 1.64; Zn 50: -0.93 -1.49 0.00; Zn 41: -5.21 1.39 3.32; Zn 53: -1.85 -0.83 4.07; O 112: -1.35 0.22 2.47; O 159: 0.58 -2.01 1.51; O 130: 6.33 -0.27 2.72; O 106: -1.97 1.01 4.85; O 74: -1.41 -1.10 -2.24; O 157: -2.86 -1.64 0.65; Zn 40: -6.03 -1.98 3.50; O 120: -2.66 1.70 0.09; Zn 70: -6.24 -0.08 0.69; O 103: -4.92 3.19 2.39; O 96: -2.00 -2.70 3.24; O 99: 3.10 -0.58 1.17; Ga 24: -3.11 -3.08 1.83; O 150: -5.71 2.11 5.04; O 90: 1.00 1.08 3.18; Ga 18: -0.79 1.80 3.57; O 151: 2.79 1.67 -1.34; O 93: -0.68 -3.36 -0.83; O 107: 1.27 -2.08 -2.59; Ga 25: -1.38 0.36 -3.31; O 109: -5.34 1.33 -0.14; O 133: -1.60 3.02 2.39; Ga 29: -1.77 3.21 0.54; O 113: -4.85 -3.43 2.47; Ga 30: 3.69 0.45 -0.27; Ga 31: -0.52 -2.64 -2.58; O 88: -2.44 -1.88 5.76; O 125: -5.31 -2.40 5.26; O 160: 0.54 0.80 -3.63; In 0: 2.59 -2.66 1.14; O 97: -0.49 3.83 -0.60", "about_this_form": ["Its H is bonded as at charge +1, and metals nearby trap the two further electrons. Except in Ga-rich films with no In, such forms nearly always lie over their site's form at +1 in HSE06, even with the Fermi level at the conduction edge."], "nuclei": [{"nucleus": "²H of atom 161", "is": "an H on metal", "neighbours_(and_how_many_O_each_metal_has)": "Zn at 1.70 Å (3 O), Zn at 1.75 Å (4 O); nearest O at 2.58 and 2.83 Å", "C_Q_MHz": {"r²SCAN": -0.036, "LAK": -0.037, "HSE06": -0.038}, "η": {"r²SCAN": 0.7, "LAK": 0.71, "HSE06": 0.7}}, {"nucleus": "¹⁷O of atom 109", "is": "the most changed O within 4 Å", "neighbours_(and_how_many_O_each_metal_has)": "Zn at 1.88 Å (4 O), Zn at 1.88 Å (4 O), Zn at 1.94 Å (4 O)", "from_the_defect_Å": 3.63, "in_the_perfect_film": "Zn at 1.88 Å (4 O), Zn at 1.98 Å (4 O), Zn at 2.01 Å (4 O), In at 2.27 Å (5 O)", "moved_from_there_Å": 0.63, "in_the_perfect_film_in_r²SCAN": {"C_Q_MHz": 2.48, "η": 0.53}, "C_Q_MHz": {"r²SCAN": 4.77, "LAK": 4.48, "HSE06": 4.94}, "η": {"r²SCAN": 0.57, "LAK": 0.61, "HSE06": 0.57}}, {"nucleus": "⁶⁷Zn of atom 39", "is": "the nearest metal to an H on metal", "neighbours": "O at 1.97, 1.99 and 2.01 Å; H at 1.70 Å; nearest metal Zn at 2.60 Å", "from_the_defect_Å": 1.7, "in_the_perfect_film": "O at 1.94, 1.94, 1.97 and 2.20 Å; nearest metal Zn at 2.81 Å", "moved_from_there_Å": 0.37, "in_the_perfect_film_in_r²SCAN": {"C_Q_MHz": 29.8, "η": 0.32}, "C_Q_MHz": {"r²SCAN": -20.8, "LAK": -20.9, "HSE06": -21.9}, "η": {"r²SCAN": 0.59, "LAK": 0.59, "HSE06": 0.56}}, {"nucleus": "¹¹⁵In of atom 2", "is": "a metal with a share of the trapped electrons", "neighbours": "O at 2.11, 2.12 and 2.39 Å; nearest metal Zn at 2.68 Å", "from_the_defect_Å": 1.38, "in_the_perfect_film": "O at 2.06, 2.09, 2.15, 2.27 and 2.30 Å; nearest metal Zn at 3.02 Å", "moved_from_there_Å": 0.71, "s_electrons_gained_in_r²SCAN": 0.2, "in_the_perfect_film_in_r²SCAN": {"C_Q_MHz": 323, "η": 0.51}, "C_Q_MHz": {"r²SCAN": 383, "LAK": -387, "HSE06": 403}, "η": {"r²SCAN": 0.96, "LAK": 0.98, "HSE06": 1.0}}, {"nucleus": "⁶⁷Zn of atom 41", "is": "a metal with a share of the trapped electrons", "neighbours": "O at 1.94, 2.05 and 2.23 Å; nearest metal In at 2.68 Å", "from_the_defect_Å": 1.95, "in_the_perfect_film": "O at 1.91, 1.93, 2.06 and 2.27 Å; nearest metal Zn at 3.20 Å", "moved_from_there_Å": 0.06, "s_electrons_gained_in_r²SCAN": 0.05, "in_the_perfect_film_in_r²SCAN": {"C_Q_MHz": -27.8, "η": 0.83}, "C_Q_MHz": {"r²SCAN": 27.0, "LAK": 27.5, "HSE06": 27.4}, "η": {"r²SCAN": 0.71, "LAK": 0.73, "HSE06": 0.75}}], "other_atoms_within_4_Å": {"columns": "the atom (and its neighbours), its distance from the defect in Å, C_Q in MHz in the perfect film in r²SCAN, the same here in r²SCAN, LAK and HSE06, and η here in r²SCAN", "rows": ["Zn 50 (4 O and 1 H, was 4 O) 1.75 34.0 -15.7 -16.2 -16.5 0.66", "Zn 53 (5 O, was 4 O) 2.45 34.9 31.7 32.4 31.8 0.20", "O 112 (InGaZn2, was InZn2) 2.49 4.34 -1.60 -1.52 -1.64 0.24", "O 159 (In2Zn2) 2.58 -1.54 2.00 1.87 2.19 0.82", "O 130 (InZn3) 2.81 -1.82 1.60 1.43 1.78 0.93", "O 106 (InGaZn) 2.82 5.27 -4.67 -4.38 -4.95 0.89", "O 74 (Ga2Zn, was Ga2) 2.87 4.47 5.05 4.76 5.20 0.63", "O 157 (InGaZn2) 3.01 -3.17 -2.63 -2.58 -2.76 0.67", "Zn 40 (4 O) 3.10 -22.3 -20.6 -20.9 -21.5 0.33", "O 120 (InGaZn, was InGaZn2) 3.16 3.14 -5.17 -4.94 -5.37 0.86", "Zn 70 (4 O) 3.31 33.9 32.5 33.3 33.0 0.78", "O 103 (InZn3) 3.32 -1.85 2.40 2.24 -2.52 0.94", "O 96 (InGaZn2) 3.34 -3.14 -3.65 -3.46 -3.82 0.35", "O 99 (In2Ga, was In2GaZn) 3.36 -2.05 4.21 3.97 4.42 0.68", "Ga 24 (4 O) 3.43 11.2 11.0 11.0 11.6 0.70", "O 150 (In3Zn) 3.50 -2.46 -2.27 -2.14 -2.37 0.19", "O 90 (Ga2Zn) 3.50 5.00 4.43 4.21 4.53 0.48", "Ga 18 (5 O, was 4 O) 3.52 -7.1 -11.4 -11.4 -12.0 0.38", "O 151 (Ga2Zn) 3.52 5.37 5.49 5.12 5.67 0.86", "O 93 (Ga2Zn2) 3.53 -1.12 -1.39 -1.37 -1.48 0.41", "O 107 (Ga2Zn) 3.56 4.67 4.96 4.62 5.16 0.42", "Ga 25 (4 O) 3.60 27.4 27.0 27.0 28.3 0.35", "O 133 (InGa2) 3.69 4.36 4.90 4.71 5.06 0.32", "Ga 29 (4 O) 3.70 27.1 31.6 31.5 32.7 0.51", "O 113 (GaZn3) 3.71 -2.21 -2.11 -2.01 -2.24 0.59", "Ga 30 (4 O) 3.73 -10.6 11.6 11.5 12.0 0.97", "Ga 31 (4 O) 3.73 -18.7 -18.8 -18.7 -19.6 0.56", "O 88 (GaZn3) 3.73 1.64 -2.29 -2.12 -2.43 0.81", "O 125 (GaZn2) 3.75 4.83 4.95 4.57 5.14 0.48", "O 160 (Ga2Zn2) 3.76 3.40 3.19 2.98 3.29 0.24", "In 0 (5 O, was 6 O) 3.88 234 268 264 282 0.21", "O 97 (InGaZn) 3.91 5.18 5.42 5.11 5.55 0.28"]}, "run_times": ["r²SCAN ground state, with core levels and field gradients, in VASP, 2 runs (162 atoms): 535 to 710 s each on 16 vCPUs (AMD EPYC, Intel Xeon).", "LAK ground state, with core levels and field gradients, in VASP (162 atoms): 538 s on 16 vCPUs (AMD EPYC).", "HSE06 ground state, with core levels and field gradients, in VASP (162 atoms): 2,820 s on 16 vCPUs (Intel Xeon)."]}